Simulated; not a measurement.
{"formula": "Sc2MnIr3Si4", "space_group": "P-4m2", "property": "electric field gradients and quadrupole couplings", "method": {"name": "r²SCAN", "program": "dft", "known_error": "These runs use the DFT code's usual PAW data, as the ground state did."}, "notes": ["The gradients are for atoms at rest. Vzz is the tensor's principal value of largest size. A coupling is the size of eQVzz/h, for the isotope's tabulated quadrupole moment Q (Stone, IAEA, INDC(NDS)-0833, 2021). A site's number counts its element's sites in the structure's order.", "Spin–orbit coupling is left out, which can move the gradients at and beside Ir. In our tests it moved some heavy elements' by next to nothing, and Bi's in Bi₂Se₃ by over half.", "The remaining notes are on the crystal's structure and ground state.", "r²SCAN can give a metal moments that are too large, or that the real one lacks, and can choose the wrong order."], "caution": "Some of these results are doubtful; see the notes after them.", "structure": {"cell": {"a": 3.886, "c": 10.399}, "sites": [["Sc", "2g", 0, 0.5, 0.2425], ["Mn", "1a", 0, 0, 0], ["Ir", "1b", 0.5, 0.5, 0], ["Ir", "2g", 0, 0.5, 0.6335], ["Si", "1c", 0.5, 0.5, 0.5], ["Si", "1d", 0, 0, 0.5], ["Si", "2g", 0, 0.5, 0.8593]], "relaxed_in": "r²SCAN", "starting_structure": "a calculated one from the Alexandria database"}, "values": {"sites": {"Sc": {"Vzz_1e21_V_per_m2": 1.97, "asymmetry": 0.1, "isotope": "45Sc", "quadrupole_coupling_size_MHz": 10.5, "highest_NQR_line_MHz": 2.24}, "Mn": {"Vzz_1e21_V_per_m2": 1.74, "asymmetry": 0.21, "isotope": "55Mn", "quadrupole_coupling_size_MHz": 13.9, "highest_NQR_line_MHz": 4.13}, "Ir1": {"Vzz_1e21_V_per_m2": 8.11, "asymmetry": 0.0, "Vzz_axis": "along c", "isotope": "191Ir", "quadrupole_coupling_size_MHz": 160, "highest_NQR_line_MHz": 80.0}, "Ir2": {"Vzz_1e21_V_per_m2": -12.4, "asymmetry": 0.26, "Vzz_axis": "along c (towards a neighbouring Si)", "isotope": "191Ir", "quadrupole_coupling_size_MHz": 246, "highest_NQR_line_MHz": 124}, "Si1": {"Vzz_1e21_V_per_m2": -1.41, "asymmetry": 0.09}, "Si2": {"Vzz_1e21_V_per_m2": -1.48, "asymmetry": 0.04}, "Si3": {"Vzz_1e21_V_per_m2": -1.79, "asymmetry": 0.13}}}, "ground_state": {"method": "r²SCAN", "program": "dft", "energy_above_hull_meV_per_atom": 65, "magnetic_order": "antiferromagnetic", "kind_of_order_is_decided_in_this_method": false}, "notes_on_the_results": {"notes": ["By Löwdin's projections in the DFT code, Ir1's d orbitals hold 8.11 electrons, and dxy + dx²−y² − (dxz + dyz)/2 − dz² is +0.02, with z along the axis of Vzz; Ir2's d orbitals hold 8.20 electrons, and dxy + dx²−y² − (dxz + dyz)/2 − dz² is +0.05, with z along the axis of Vzz. These counts move charge from anions to cations, so they compare only between sites with like neighbours, and to about 0.03 electron. A positive imbalance makes Vzz more positive, but uneven p orbitals, which aren't counted, often outweigh it.", "The gradient at Ir1 and Ir2 is less sure than the known error says.", "At Sc, Mn, Si1, Si2 and Si3, a coarser mesh of k-points may change the gradient by up to a quarter, or by 0.04 × 10²¹ V/m² where it is small.", "The gradients are those of the magnetic state, whose order, uneven filling of the orbitals or slight distortion can give a site a gradient or an asymmetry that the structure's symmetry forbids. Where it makes a site's atoms differ, the largest is given. Vzz runs from −12.4 to −11.2 at Ir2, from +1.80 to +1.97 at Sc and from −1.79 to −1.71 at Si3. An NQR line leaves out the hyperfine field of that order, which would split it.", "The remaining notes are on the crystal's structure and ground state.", "The magnetic order is undecided, since the lowest states are too close to rank with confidence.", "In its magnetic order, a distortion strains the crystal by up to 0.3%, which is averaged out in the structure that is given."]}, "run_times": {"this_property": ["r²SCAN single point with electric field gradients (20 atoms, 576 k-points, spin-polarised): 2.3 min on 16 vCPUs (Intel Xeon).", "r²SCAN single point with electric field gradients on a coarser k-mesh as a check (20 atoms, 300 k-points, spin-polarised): 99 s on 16 vCPUs (Intel Xeon).", "r²SCAN single point (20 atoms, 400 k-points, spin-polarised): 49 s on 16 vCPUs (AMD EPYC).", "Together these used 76 vCPU-minutes."]}}